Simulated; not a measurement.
{"formula": "Ba(IO3)2·H2O", "space_group": "C2/c", "property": "relaxed structure and ground state", "method": {"name": "SCAN", "program": "VASP 6.6.1", "in_general": "The crystal is relaxed with density functional theory in VASP, a plane-wave PAW code, using SCAN, a meta-GGA functional, with spin. DFT starts from a learned potential's guess (PET-MAD or PET-OMat) where that lies near the starting structure, and from the starting structure too where the guess goes far. A few collinear magnetic orders are tried wherever a moment survives, and the relaxation keeps the starting symmetry unless such an order lowers it. All this is at 0 K, for perfectly ordered crystals, without zero-point energy, spin–orbit coupling, a Hubbard U or long-range dispersion forces. VASP gives the energies, forces and stresses, and our own optimiser moves the atoms and the cell, with the stress corrected for the finite cutoff."}, "values": {"volume_Å3_per_atom": 14.77, "density_g_per_cm3": 4.73, "formation_energy_eV_per_atom": -1.17, "band_gap_eV": 4.12, "least_direct_gap_eV": 4.17, "magnetic_order": "none"}, "structure": {"cell": {"a": 13.138, "b": 7.976, "c": 9.016, "beta": 131.36}, "sites": [["Ba", "4e", 0, 0.1388, 0.25], ["H", "8f", 0.0334, 0.2672, 0.8631], ["I", "8f", 0.1861, 0.4629, 0.6952], ["O", "4e", 0, 0.8023, 0.25], ["O", "8f", 0.0861, 0.3444, 0.0904], ["O", "8f", 0.1461, 0.0501, 0.6335], ["O", "8f", 0.1867, 0.4076, 0.501]], "relaxed_in": "SCAN", "starting_structure": "a measured one from the Crystallography Open Database", "before_relaxation": {"space_group": "C2/c", "cell": {"a": 13.169, "b": 7.987, "c": 9.048, "beta": 131.23}, "sites": [["Ba", "4e", 0, 0.1412, 0.25], ["H", "8f", 0.0321, 0.26, 0.8604], ["I", "8f", 0.1882, 0.4663, 0.6974], ["O", "4e", 0, 0.8015, 0.25], ["O", "8f", 0.0892, 0.343, 0.0969], ["O", "8f", 0.145, 0.0503, 0.6326], ["O", "8f", 0.1864, 0.4098, 0.5028]]}}, "measured": ["Measured at an unlisted temperature: a = 13.169 Å, b = 7.987 Å, c = 9.048 Å and β = 131.23° (Kellersohn et al., Acta Crystallographica B, 1992; COD 2100756). The relaxed volume is 0.9% smaller. In the measured cell, the relaxed fractional coordinates put every atom within 0.06 Å of its measured place."], "notes_on_the_results": {"notes": ["Relaxed Ba(IO₃)₂·H₂O: space group C2/c, 24 atoms in the primitive cell, 14.77 Å³ per atom, 4.73 g/cm³", "Neighbours: Ba has 11 O at 2.68 to 3.15 Å. H has 1 O at 0.97 Å, and faces 1 O at 1.78 Å (O–H···O 165°). I has 3 O (1 at 1.80, 1 at 1.81 and 1 at 1.83 Å) [IO₃ trigonal pyramid]. O1 has 2 H at 0.97 Å (111° apart) and 1 Ba at 2.68 Å. O2 has 1 H at 1.78 Å on another atom, 1 I at 1.83 Å and 1 Ba at 2.86 Å. O3 has 1 I at 1.80 Å and 2 Ba at 2.71 and 3.12 Å. O4 has 1 I at 1.81 Å and 2 Ba at 2.90 and 3.15 Å.", "Formation energy: −1.170 eV per atom, from bcc Ba (space group Im-3m), H₂ molecules, solid I₂ (space group Cmce) and O₂ molecules.", "Magnetism: no moments survive from a start with parallel spins.", "Band gap (SCAN): 4.12 eV, indirect, from a point near k = (0, 0.5, 0) to the zone-boundary point k = (0.5, 0.5, 0). The least direct gap is 4.17 eV, at a point near k = (0.42, 0.46, 0). Here k is in the reciprocal axes of the conventional cell."]}, "run_times": {"this_calculation": ["VASP, SCAN single point (24 atoms, 16 k-points, spin-polarised, light settings): 7.5 min on 4 vCPUs (AMD EPYC).", "VASP, SCAN single point (24 atoms, 4×4×4 k-mesh): 5.4 min on 16 vCPUs (AMD EPYC).", "The learned potential PET-OMat, finite-difference Hessian to precondition DFT's relaxation (24 atoms): 10 s on 4 vCPUs (Intel Xeon).", "VASP, SCAN relaxation (24 atoms, 16 k-points, 10 steps): 13 min on 16 vCPUs (AMD EPYC).", "VASP, SCAN single point with band energies (24 atoms, 3×3×3 k-mesh, bands at 99 k-points): 18 min on 16 vCPUs (AMD EPYC).", "Together these used 10 vCPU-hours."]}}